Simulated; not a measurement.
{"formula": "Ca6PuO8", "space_group": "Fm-3m", "property": "Bader charges", "method": {"name": "r²SCAN+U (U = 1 eV on Pu), with Bader's analysis of the density", "program": "our DFT code", "known_error": "In our tests on over 100 crystals, our DFT code's and VASP's mean charges of an element differed by 0.01 e in the median, and by about 0.3 e at most, in perchlorates, where our DFT code's match a calculation with all the electrons."}, "notes": ["Sites are numbered by element in the order of the structure's list, and are given only where an element's atoms differ by 0.05 e or more.", "A Bader charge is not an oxidation state: in a salt it's usually smaller, and in an alloy it also counts how the atoms share the space.", "Our own script averages the atoms' charges, and gives any maximum of the density on a bond between two like atoms of a non-metal or metalloid to those atoms.", "The values leave out spin–orbit coupling.", "The remaining notes are on the crystal's structure and ground state.", "With spin–orbit coupling a gap in r²SCAN+U is usually too narrow, so it needn't be nearer the real one than the gap without.", "r²SCAN+U can choose the wrong magnetic order, or give one to a crystal that really has none."], "caution": "The crystal's structure or ground state is in some doubt; see the notes after the results.", "values": {"mean_charges_e": {"Ca": 1.55, "Pu": 2.22, "O": -1.44}, "charges_of_unlike_sites_e": {"O1": -1.53, "O2": -1.41}, "mean_basin_volumes_Å3": {"Ca": 12.1, "Pu": 15.4, "O": 17.0}}, "structure": {"cell": {"a": 9.651}, "sites": [["Ca", "24d", 0, 0.25, 0.25], ["Pu", "4a", 0, 0, 0], ["O", "8c", 0.25, 0.25, 0.25], ["O", "24e", 0.2289, 0, 0]], "relaxed_in": "r²SCAN+U (U = 1 eV on Pu)", "starting_structure": "a calculated one from the Alexandria database"}, "ground_state": {"method": "r²SCAN+U", "program": "our DFT code", "energy_above_hull_meV_per_atom": 81, "magnetic_order": "ferromagnetic", "kind_of_order_is_decided_in_this_method": false}, "notes_on_the_results": {"notes": ["The remaining notes are on the crystal's structure and ground state.", "The ground state's moments on plutonium are the spins alone, without the orbital moments that spin–orbit coupling brings. The real moments on plutonium, and their order, may be quite different, or they may vanish.", "The magnetic order is undecided, since the lowest states are too close to rank with confidence.", "The gap depends on the order: in r²SCAN+U and on the same k-points, another state, with opposed spins and no net moment, has a gap that is 0.13 eV wider."]}, "run_times": {"this_property": ["Our DFT code, r²SCAN+U single point with Bader charges (15 atoms, 6×6×6 k-mesh, spin-polarised): 47 s on 4 vCPUs (Intel Xeon)."]}}